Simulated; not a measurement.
{"formula": "Sc2Co", "space_group": "I4/mmm", "property": "magnetocrystalline anisotropy and orbital moments", "method": {"name": "r²SCAN with spin–orbit coupling, in the projected form, by second variation, summed by tetrahedra", "program": "dft", "known_error": "On 20 ferromagnetic metals in our tests, given their measured structures and orders, it had the measured easy direction for 16 and the anisotropy constant within a factor of two for 10, but another order can reverse its sign. r²SCAN has no unique form for spins that can tilt. On 60 random magnets with small cells, in the DFT code but with smearing, older PAW data and coarser k-meshes, the spin–orbit part in its multicollinear form, which we trust less, differed from the projected form's by a median of 21%, and had the other sign for 6. In the projected form, second variation came within 10% of self-consistent runs for 56 of the 58 of those that had both."}, "notes": ["The anisotropy is for 0 K, and includes the dipolar energy. We haven't tested the orbital moments against measurements.", "The remaining notes are on the crystal's structure and ground state.", "r²SCAN can give a metal moments that are too large, or that the real one lacks, and can choose the wrong order."], "values": {"anisotropy_constant_MJ_per_m3": -0.14, "anisotropy_energy_meV_per_magnetic_atom": -0.049, "easy_plane_at_right_angles_to": "c", "direction_is_clear_of_the_k_point_error": true, "field_that_turns_it_out_of_the_plane_T": 1.7, "spin_magnetisation_T": 0.2, "orbital_moments_μB": {"spins along c": {"Sc": -0.005, "Co": 0.046}, "spins along a": {"Sc": -0.003, "Co": 0.049}}}, "structure": {"cell": {"a": 3.186, "c": 11.303}, "sites": [["Sc", "4e", 0, 0, 0.3661], ["Co", "2a", 0, 0, 0]], "relaxed_in": "r²SCAN", "starting_structure": "a calculated one from the Alexandria database"}, "ground_state": {"method": "r²SCAN", "program": "dft", "energy_above_hull_meV_per_atom": 0, "magnetic_order": "ferromagnetic"}, "notes_on_the_results": {"notes": ["Spin–orbit coupling is added to the collinear state by second variation. In r²SCAN the spin moments within atomic spheres are Sc −0.10, Co 1.43 μB.", "The spins lie in the plane at right angles to c. Along c they cost 0.049 meV per magnetic atom more, so K = −0.136 MJ/m³, to within about 0.001 from the k-points and how they are summed.", "In meV per magnetic atom, the energy along a less that along c is made of −0.043 from spin–orbit coupling in second variation with smearing, +0.000 from removing the smearing and −0.006 from the dipolar fields between the atoms (without a sample's shape). Half the change in each element's spin–orbit energy is Sc −0.001, Co −0.042. That splits what two elements cause together equally between them, and would add up to the first part if second order were exact.", "Orbital moments are means over a site's atoms, projected on orthogonalised (Löwdin) atomic orbitals, in second variation, and positive where parallel to the atom's spin.", "As a magnet it has no easy axis, and so no magnetic hardness.", "The dipolar part is summed over the spin density of the run without spin–orbit coupling. It leaves out each atom's field on itself, taking an atom to be all the points that lie nearest to it. With touching spheres as the atoms, it would be −0.007 meV per magnetic atom, in place of −0.006.", "In its projected form, r²SCAN sees the spin density only along the direction that is being tested, so a tilt of the spins away from that direction has no exchange field.", "The finest k-mesh has 6,912 points. The directions' energies are summed on it by tetrahedra, which have no smearing but converge more slowly with the k-mesh. The density, the spin and orbital moments and the elements' shares have a Gaussian smearing of 0.1 eV. The PAW data and the cutoff, of 561 eV, are the defaults of the DFT code."]}, "run_times": {"this_property": ["r²SCAN single point (3 atoms, 864 k-points, spin-polarised): 8 s on 4 vCPUs (Intel Xeon).", "NumPy and SciPy, dipolar sum over the spin density: 1 s on 4 vCPUs (Intel Xeon).", "r²SCAN single point with force-theorem magnetic anisotropy, continued from the converged state (3 atoms, 864 k-points, 6,912-point k-mesh for the non-self-consistent bands, spin-polarised): 44 s on 4 vCPUs (Intel Xeon).", "Together these used 3.5 vCPU-minutes."]}}